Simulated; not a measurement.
{"formula": "HfTa3C4", "space_group": "Pm-3m", "property": "phonon-limited electrical resistivity", "method": {"name": "Harmonic phonons and their coupling to the electrons by linear response in PBEsol, with spin–orbit coupling, and then the Boltzmann equation, whose result our own script scales to the converged plasma energy", "program": "dft", "known_error": "In our tests on 16 heavy metals it gave 0.6 to 1.3 times the measured resistivities, and typically 0.85 times."}, "notes": ["The mesh of phonons stands for a supercell 13 Å wide. The electrons' smearing of 0.4 eV, with which the phonons were calculated, can hide a weak charge-density wave. For the sums over the Fermi surface, the phonons and their coupling were interpolated onto a much denser mesh.", "The wire is a square one along an edge of the cubic cell, whose walls scatter every electron diffusely. Wires in other directions may differ: in our two tests on cubic metals, they gave up to 7% more in NiAl, and about twice as much in ReO₃.", "In our tests on 19 superconductors, which were without spin–orbit coupling, λ in PBEsol missed the value inferred from experiment by a factor of 1.4 on average.", "It's in PBEsol since we don't run r²SCAN's linear response with spin–orbit coupling."], "caution": "Some of these results are doubtful; see the notes after them.", "values": {"resistivity_300K_microohm_cm": 16, "resistivity_rise_300K_percent_per_K": 0.41, "resistivity_77K_microohm_cm": 2.3, "resistivity_of_8nm_wire_along_best_of_three_axes_300K_microohm_cm": 22, "current_weighted_mean_free_path_300K_nm": 5.5, "drude_lifetime_300K_fs": 5.9, "electronic_thermal_conductivity_by_wiedemann_franz_300K_W_per_m_K": 45, "plasma_energy_eV": 7.2, "root_mean_square_fermi_speed_1e6_m_per_s": 0.88, "states_of_both_spins_at_fermi_level_per_eV_per_atom": 0.29, "electron_phonon_coupling_lambda": 0.66, "transport_electron_phonon_coupling": 0.85, "phonon_energy_below_which_half_of_the_transport_coupling_lies_meV": 17, "phonon_energy_below_which_half_of_the_resistivity_at_77K_lies_meV": 14}, "structure": {"cell": {"a": 4.5}, "sites": [["Hf", "1a", 0, 0, 0], ["Ta", "3c", 0, 0.5, 0.5], ["C", "1b", 0.5, 0.5, 0.5], ["C", "3d", 0.5, 0, 0]], "relaxed_in": "r²SCAN", "starting_structure": "a calculated one from the Alexandria database"}, "ground_state": {"method": "r²SCAN", "program": "dft", "energy_above_hull_meV_per_atom": 11, "magnetic_order": "none"}, "notes_on_the_results": {"notes": ["The values aren't for the structure given, but for the one to which it relaxes again in PBEsol without spin–orbit coupling, where its volume is 1.6% smaller.", "In μΩ cm, the resistivity is 1207 times the transport coupling, λ_tr, over the square of the plasma energy in eV, times 0.86 for how fully 300 K excites the phonons, and times 0.94 for the rest: the current favours the states that scatter least, and the bands change within kT of the Fermi level. The rise with temperature and the value at 77 K are by Ziman's formula, which at 77 K lay 10 to 80% above the full Boltzmann equation in our tests.", "The mean free path isn't scaled to the converged plasma energy, and its convergence with the mesh for the Fermi surface wasn't checked. With an eighth of the points on the mesh for the Fermi surface, the resistivity comes out 3% lower, and the wire's differs by 3%. The full mesh's density of states is within 3% of the converged one. The phonons' own mesh wasn't refined. The phonons were calculated directly at none of the wavevectors that would double the primitive cell, so an instability there could be missed."]}, "run_times": {"this_property": ["PBEsol single point, 2 runs (8 atoms): 5 s (5×5×5 k-mesh) and 5 s (11×11×11 k-mesh) on 4 vCPUs (AMD EPYC).", "PBEsol relaxation (8 atoms, 500 k-points, 5 steps): 9 s on 4 vCPUs (AMD EPYC).", "PBEsol+SOC DFPT electron–phonon coupling with its ground state, Boltzmann resistivity and Eliashberg equations (8 atoms, 6×6×6 k-mesh, 3×3×3 q-mesh, 18×18×18 fine k- and q-mesh): 11 min on 60 vCPUs (Intel Xeon).", "Together these used 11 vCPU-hours."]}}